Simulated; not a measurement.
{"formula": "Rb3Tl3PtO8", "space_group": "R-3m", "property": "band gap", "method": {"name": "HSE06, without phonons or spin–orbit coupling, but for the values that name the coupling", "program": "dft", "known_error": "We have no test on such crystals, and in our tests on nine compounds of Pd, Pt or Ir without moments, none an oxide, fluoride or chloride, HSE06 missed the measured gap by 0.3 eV on average, either way."}, "notes": ["The change that spin–orbit coupling makes to the gap is from HSE06 made self-consistent with it.", "Coordinates of k are in the reciprocal axes of the conventional cell."], "values": {"band_gap_eV": 2.14, "gap_type": "indirect", "valence_top_at": "zone-boundary point k = (0, 0, 1.5)", "conduction_bottom_at": "Γ", "least_direct_gap_eV": 2.26, "least_direct_gap_at": "Γ", "band_gap_with_spin_orbit_eV": 2.02, "least_direct_gap_with_spin_orbit_eV": 2.14}, "structure": {"cell": {"a": 6.792, "c": 19.375}, "sites": [["Rb", "9d", 0.5, 0, 0.5], ["Tl", "9e", 0.5, 0, 0], ["Pt", "3a", 0, 0, 0], ["O", "6c", 0, 0, 0.2724], ["O", "18h", 0.1473, 0.8527, 0.055]], "relaxed_in": "r²SCAN", "starting_structure": "a guess, made by putting other elements into another crystal's structure, and relaxing or resizing it with learned potentials"}, "ground_state": {"method": "r²SCAN", "program": "dft", "energy_above_hull_meV_per_atom": 1, "band_gap_eV": 1.34, "band_gap_with_spin_orbit_eV": 1.23, "magnetic_order": "none"}, "run_times": {"this_property": ["HSE06 single point with band energies, 2 runs (15 atoms, bands at 1 k-point): 13 s (16 k-points) and 30 s (4×4×4 k-mesh) on 16 vCPUs (Intel Xeon).", "HSE06+SOC single point with band energies (15 atoms, 16 k-points, bands at 1 k-point): 60 s on 16 vCPUs (AMD EPYC).", "Together these used 27 vCPU-minutes."]}}